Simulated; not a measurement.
{"formula": "GaS", "space_group": "P6_3/mmc", "property": "the electronic and static permittivities, Born charges and optical vibrations at Γ", "method": {"name": "the dielectric response, starting from the crystal as relaxed in HSE06+D3", "program": "our DFT code", "run_in": "HSE06+D3", "as_run": ["Our DFT code calculated the response to a field and the vibrations at Γ by perturbation theory in HSE06+D3, for the relaxed crystal. The force constants come from a coarser k-mesh than usual, and are corrected by the change that r²SCAN shows between the two."], "by_quantity": ["birefringence: HSE06+D3, of the electrons alone, at long wavelengths; in size", "refractive index: HSE06+D3, of the electrons alone, at long wavelengths"], "in_general": "Perturbation theory gives the electronic permittivity and, except in most magnets, the Born charges. Where it can't take the ground state's functional, another stands in. Harmonic vibrations give the ions' part. Against measurements, r²SCAN's electronic permittivity was typically 5% off (HSE06's 2%), at worst 31% high or 66% low, and the top frequency 3%. Across 120 crystals, r²SCAN's static permittivity was typically 4% off below 20, and 21% above. Our DFT code gives the electrons' response and force constants. A repeat uses VASP. Our own scripts take slopes where runs give only forces or Berry phases, impose symmetry and sum rules, find the modes, and apply Gonze and Lee's formulas."}, "notes": ["Our DFT code calculated the response to a field and the vibrations at Γ by perturbation theory in HSE06+D3, for the relaxed crystal. The force constants come from a coarser k-mesh than usual, and are corrected by the change that r²SCAN shows between the two."], "values": {"electronic_permittivity": 5.89, "static_permittivity": 8.0, "refractive_index": 2.427, "birefringence": 0.276, "lowest_optical_vibration_at_Γ_in_cm⁻¹": 26, "highest_vibration_at_Γ_without_the_longitudinal_shift_in_cm⁻¹": 376, "highest_vibration_at_Γ_with_the_longitudinal_shift_in_cm⁻¹": 376}, "structure": {"cell": {"a": 3.558, "c": 15.236}, "sites": [["Ga", "4f", "1/3", "2/3", 0.17], ["S", "4f", "1/3", "2/3", 0.5998]], "relaxed_in": "HSE06+D3", "starting_structure": "a measured one from the Crystallography Open Database"}, "notes_on_the_results": {"notes": ["Electronic permittivity ε∞, with the ions held: 6.33 in the plane of a and b and 5.01 along c, with a mean of 5.89. Well below the gap and above the vibrations, the mean gives a refractive index of 2.427, and the birefringence is 0.276, with the lower index for a field along c.", "Born charges in e, as means over directions: Ga +1.87 (principal values +1.06, +2.27 and +2.27), S −1.87 (principal values −2.27, −2.27 and −1.06).", "Static permittivity, with the ions free and the cell held: 9.27 in the plane of a and b and 5.58 along c, with a mean of 8.04. Of the 2.15 that the ions add to the mean, 1.96 comes from the vibration at 307 cm⁻¹ (kinetic energy 69% S and 31% Ga) and 0.19 from that at 329 cm⁻¹ (69% S and 31% Ga). The polar vibrations' mean frequency, weighted by what each adds and taken over inverse squares, is 308 cm⁻¹.", "Optical vibrations at Γ, without the longitudinal shift, in cm⁻¹: 26 (×2), 52, 71 (×2), 75 (×2), 187, 198, 302 (×2), 303 (×2), 307* (×2), 308 (×2), 329*, 352, 374, 376. Those marked * are infrared-active. The lowest one's kinetic energy is 69% Ga and 31% S, and the highest one's 52% Ga and 48% S. With the field that a long polar wave brings, the polar vibrations reach 371 cm⁻¹ at most, so the highest frequency is still the 376 of one that isn't polar."]}, "run_times": {"this_calculation": ["Our DFT code, HSE06+D3 DFPT Γ-point phonons with their ground state (8 atoms, 98 k-points): 5.3 min on 32 vCPUs (Intel Xeon).", "Our DFT code, r²SCAN DFPT Γ-point phonons with their ground state, 2 runs (8 atoms): 24 s (128 k-points) and 51 s (98 k-points) on 16 vCPUs (Intel Xeon).", "Our DFT code, HSE06 single point (8 atoms, 50 k-points): 11 s on 16 vCPUs (Intel Xeon).", "Our DFT code, HSE06 DFPT permittivity and Born charges with their ground state (8 atoms, 50 k-points, 784-point k-mesh for the field's response in a reduced basis, 16-point k-mesh for the exact exchange in that response): 36 min on 16 vCPUs (Intel Xeon).", "Together these used 13 vCPU-hours."]}}